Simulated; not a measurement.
{"formula": "Mg5TeSe4", "space_group": "I-4m2", "property": "surface energy and band edges", "of": {"face": "(1 0 1)", "terminations": ["Mg, with Se at 0.20 Å and Mg at 0.89 Å beneath it as cut", "Se, with Mg at 0.20 Å and Te at 0.86 Å beneath it as cut"]}, "method": {"name": "r²SCAN+rVV10 on a slab", "program": "dft"}, "notes": ["The cut breaks 6.2 Mg–Se (2.58 Å) and 1.5 Mg–Te (2.75 Å) bonds per nm², for the two new faces together.", "The slab's two sides differ, so its energy and stress are their means, and any pair of numbers is in the order of the terminations.", "The slab is bare and stoichiometric. A learned potential (PET-OMat) chose its cut.", "The values leave out spin–orbit coupling.", "The remaining notes are on the crystal's structure and ground state.", "The gap in r²SCAN+rVV10 is typically 20 to 30% too narrow, by our tests."], "caution": "Some of these results are doubtful; see the notes after them.", "values": {"mean_surface_energy_J_per_m2": null, "ionisation_energy_eV": null, "electron_affinity_eV": null}, "structure": {"cell": {"a": 4.274, "c": 29.988}, "sites": [["Mg", "2a", 0, 0, 0], ["Mg", "4e", 0, 0, 0.1925], ["Mg", "4e", 0, 0, 0.4041], ["Te", "2c", 0, 0.5, 0.25], ["Se", "4f", 0, 0.5, 0.048], ["Se", "4f", 0, 0.5, 0.6441]], "relaxed_in": "r²SCAN+rVV10", "starting_structure": "a calculated one, made by putting other elements into a structure from the Materials Project or the Crystallography Open Database and relaxing it with the learned potential PET-OMat", "slab": {"atoms": 50, "thickness_A": 21.2, "surface_cell": {"a": 4.27, "b": 15.3, "gamma": 98.0}}}, "ground_state": {"method": "r²SCAN+rVV10", "program": "dft", "energy_above_hull_meV_per_atom": 30, "magnetic_order": "none"}, "notes_on_the_results": {"notes": ["As cut, the slab has an electric field inside, from a polar cut or from charge that passes between its sides, and it wasn't relaxed. Another termination of this face needn't have one. Such a field tilts a slab's levels, and makes its energy depend on its thickness. So its figures are unreliable, and none is given as a value."], "on_the_method": {"known_error": "None applies, since it gives no value."}}, "run_times": {"this_property": ["The learned potential PET-OMat, first guess at the structure, which DFT may not use (10 atoms): 9 s on 4 vCPUs (AMD EPYC).", "The learned potential PET-OMat, screening and relaxations of candidate slabs, 4 runs (at most 128 atoms): from 38 s (1 face) to 7.7 min (14 faces) on 16 vCPUs (AMD EPYC), summing to 11 min.", "r²SCAN+rVV10 relaxation in a fixed cell, 2 runs (50 atoms, cell with vacuum, 4 steps): 1.7 min (4 k-points) and 2.1 min (3 k-points) on 4 vCPUs (Intel Xeon 6975P-C).", "r²SCAN+rVV10 single point, 4 runs: from 16 s (10 atoms, 48 k-points) to 81 s (50 atoms, 5 k-points, cell with vacuum) on 4 vCPUs, summing to 3.1 min.", "r²SCAN+rVV10 relaxation in a fixed cell, 6 runs (cell with vacuum): from 12 s (20 atoms, 9 k-points, 5 steps) to 78 s (80 atoms, 4 k-points, 5 steps) on 16 vCPUs (AMD EPYC), summing to 3.6 min.", "r²SCAN+rVV10 single point, 15 runs: from 13 s (20 atoms, 16 k-points, cell with vacuum) to 3.0 min (50 atoms, 52 k-points, cell with vacuum) on 16 vCPUs (AMD EPYC), summing to 14 min.", "r²SCAN+rVV10 single point, 5 runs: from 15 s (20 atoms, 4 k-points, cell with vacuum) to 40 s (20 atoms, 16 k-points, cell with vacuum) on 4 vCPUs (AMD EPYC), summing to 1.9 min.", "r²SCAN+rVV10 single point with band energies, 4 runs (cell with vacuum): from 46 s (40 atoms, 16 k-points, bands at 20 k-points) to 3.2 min (80 atoms, 5 k-points, bands at 15 k-points) on 16 vCPUs (AMD EPYC), summing to 6.8 min.", "r²SCAN+rVV10 single point with band energies, 2 runs (10 atoms, bands at 1 k-point): 7 s (25 k-points) and 10 s (49 k-points) on 4 vCPUs (AMD EPYC).", "HSE06 single point with band energies (10 atoms, 49 k-points, bands at 3 k-points): 36 s on 16 vCPUs (AMD EPYC).", "HSE06 single point, 4 runs (cell with vacuum): from 20 s (20 atoms, 4 k-points) to 2.4 min (50 atoms, 3 k-points) on 16 vCPUs (AMD EPYC), summing to 4.5 min.", "Together these used 11 vCPU-hours.", "These runs were for 6 cuts of its faces together."]}}